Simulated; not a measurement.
{"formula": "CsTi(C2O4)2·5H2O", "space_group": "P2_1/m", "property": "orbital make-up of the electronic states", "method": {"name": "r²SCAN+U+rVV10 (U = 1.4 eV on Ti), with Löwdin's projections of the states", "program": "our DFT code", "known_error": "In our tests on eleven compounds of Cr to Ni, VASP's U, which acts on other orbitals than our DFT code's, gave the d states 1 to 9 points more of the valence edge, in one made the lowest empty state another band's, and moved the d states' centre up by up to 0.4 eV and the anion's p down by up to 0.6 in the five where those were compared, while another choice of orbitals often changes a share by 10 to 60% of itself."}, "notes": ["Our DFT code projects the states on free atoms' orbitals, made orthogonal by Löwdin's method, and our own script averages over energy, so counts and shares are approximate.", "A shell's centre is the mean energy of the middle 80% of its filled states, over all its element's atoms, and its marks are the means around their 10% and 90% points. Its count includes its share of the bonds, so a formally empty shell has one too.", "Energies are from the valence-band top, and states are counted down to −12 eV, or −17 for Cs 5p. A shell may have gaps between its marks, so its centre is a mean and needn't be a level. Weight in a distant band can pull a mark far out, and the centre too.", "The U lowers the filled states of the shell that it acts on and raises the empty ones, so these figures depend on its size.", "The shares of the highest filled and the lowest empty state are means over any states that are degenerate with them. Those within 0.3 eV can differ, since a flatter band nearby can outweigh that state.", "The rest of the states lies in shells that aren't named, such as most elements' outer s, or in no orbital, as between the atoms. Most metals' empty p shells aren't projected on, so their neighbours' counts and shares take in part of that weight.", "The empty d shell of Cs isn't projected on, so the other atoms' shares take in part of that weight.", "These states are calculated without spin–orbit coupling, which would split Cs 5p.", "The remaining notes are on the crystal's structure and ground state.", "r²SCAN+U+rVV10 can choose the wrong magnetic order, or give one to a crystal that really has none.", "A U can give moments to a compound with one d electron that really has none, as it does the metal SrVO₃, and VO₂, whose ions really pair."], "caution": "Some of these results are doubtful; see the notes after them.", "structure": {"cell": {"a": 6.222, "b": 11.469, "c": 7.958, "beta": 97.79}, "sites": [["Cs", "2e", 0.0597, 0.25, 0.2168], ["Ti", "2e", 0.3398, 0.25, 0.724], ["H", "4f", 0.0639, 0.678, 0.3724], ["H", "4f", 0.1898, 0.5308, 0.2332], ["H", "4f", 0.2416, 0.5049, 0.428], ["H", "4f", 0.3194, 0.679, 0.0602], ["H", "4f", 0.4649, 0.6817, 0.5553], ["C", "4f", 0.2708, 0.0316, 0.9077], ["C", "4f", 0.3405, 0.5102, 0.7405], ["O", "2e", 0.0191, 0.25, 0.61], ["O", "2e", 0.48, 0.25, 0.5021], ["O", "2e", 0.6447, 0.25, 0.8716], ["O", "4f", 0.1309, 0.5352, 0.341], ["O", "4f", 0.243, 0.5399, 0.0208], ["O", "4f", 0.248, 0.1407, 0.9168], ["O", "4f", 0.3622, 0.6155, 0.7142], ["O", "4f", 0.3708, 0.0729, 0.6404]], "relaxed_in": "r²SCAN+U+rVV10 (U = 1.4 eV on Ti)", "starting_structure": "a measured one from the Crystallography Open Database"}, "values": {"filled_shells": {"Cs 5p": {"electrons_per_atom": 6.0, "centre_eV": -7.66, "lower_mark_eV": -8.2, "upper_mark_eV": -6.6}, "Ti 3d": {"electrons_per_atom": 2.1, "centre_eV": -2.9, "lower_mark_eV": -7.9, "upper_mark_eV": 0.0}, "H 1s": {"electrons_per_atom": 0.4, "centre_eV": -8.9, "lower_mark_eV": -10.2, "upper_mark_eV": -5.9}, "C 2p": {"electrons_per_atom": 1.5, "centre_eV": -6.95, "lower_mark_eV": -9.0, "upper_mark_eV": -3.8}, "O 2p": {"electrons_per_atom": 4.8, "centre_eV": -5.21, "lower_mark_eV": -9.2, "upper_mark_eV": -2.6}}, "shares_within_0.3_eV_of_the_valence_band_top_percent": {"Ti 3d": 84, "O 2p": 10, "C 2p": 4, "H 1s": 1, "the rest": 1}, "shares_within_0.3_eV_of_the_conduction_band_bottom_percent": {"C 2p": 38, "O 2p": 36, "Ti 3d": 22, "H 1s": 1, "the rest": 4}, "shares_of_the_highest_filled_state_percent": {"Ti 3d": 84, "O 2p": 11, "C 2p": 3, "H 1s": 1, "the rest": 1}, "shares_of_the_lowest_empty_state_percent": {"C 2p": 35, "O 2p": 31, "Ti 3d": 28, "H 1s": 1, "the rest": 5}, "other_spins_edge_below_the_valence_band_top_eV": 1.84, "other_spins_edge_above_the_conduction_band_bottom_eV": 0.14, "top_and_bottom_have_opposite_spins": false}, "ground_state": {"method": "r²SCAN+U+rVV10", "program": "our DFT code", "energy_above_hull_meV_per_atom": 39, "magnetic_order": "ferromagnetic", "kind_of_order_is_decided_in_this_method": false}, "notes_on_the_results": {"notes": ["What a shell has below the lowest energy that is counted, as in the 2s bands of N, O and F, is left out, so its count can be short. That limit may run through a band here, so the marks and centres of H 1s may depend on it.", "The highest energy at which Cs 5p holds most of the states is −7.76 eV, with no empty range between that and the next filled states.", "The remaining notes are on the crystal's structure and ground state.", "Its volume ends 6% smaller than in the measured structure from which it began. The calculation leaves out thermal and zero-point expansion.", "The magnetic order is undecided, since the lowest states are too close to rank with confidence.", "The gap depends on the order: in r²SCAN+U+rVV10 and on the same k-points, another state, with opposed spins and no net moment, has a gap that is 0.08 eV wider.", "The electrons with a U may settle in several states, and this is the lowest that a search found in this cell."]}, "run_times": {"this_property": ["Our DFT code, r²SCAN+U+rVV10 single point with density of states (58 atoms, 48 k-points, 315-point k-mesh for the density of states, spin-polarised): 3.8 min on 16 vCPUs (AMD EPYC)."]}}